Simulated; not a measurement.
{"series": "On GaF₃(01-12) with one added GaF₃ unit, one Ga atom takes one Cl after another", "what_changes": "their number", "about": "These values are gathered from the members' own records, and the series may have further members that aren't given here. A pair of members is compared in the methods that have both. The methods disagree on it if two put it in opposite orders, each by more than any stated margin, and it's otherwise too close to tell if one is within that margin. Signs are counted likewise. A percentage is null where the mean size is within the margin. Agreement between methods doesn't show that they're right.", "quantities": [{"quantity": "the energy to take up the last ligand from its acid, in eV", "methods_and_checks": ["A model of a step in thermal atomic layer etching. Materials and reagents are varied systematically, so this pair needn't be a known or workable etch. Each value is the energy of its equation's right side less the left, so a large positive one is a very unfavourable step. What isn't in square brackets is a gas. Each gas is the one written molecule, though some would condense or form dimers, as those of Al and Ga do strongly. Plane-wave PAW DFT, with no zero-point terms. Learned potentials proposed the structures, r²SCAN+rVV10 converged them, and any other method is a single point on those. RPBE has no dispersion term, so can put a state that dispersion binds, as it does a large adsorbed molecule, far too high. This sort missed our check against the temperatures at which chlorosilanes and TiCl₄ begin to etch fluoride powders, which tests only an order. Over 17 cases, the energy of an atom's whole removal from one flat face in r²SCAN+rVV10 put 28 of 38 like pairs (74%) in the measured order, where the mark was 75% and chance gives 50%. Those cases rest on seven slabs, and no other ligand or sort of surface was tested. With two or more ligands on the atom, one search alone can miss a far lower form. "], "members": [{"member": "1", "note": "[surface] + HCl → [Ga with 1 Cl] + HF.", "r²SCAN+rVV10": -0.31, "HSE06-D3(BJ)": -0.41, "rev-vdW-DF2": -0.34, "ωB97M-V": -0.36}, {"member": "2", "note": "[Ga with 1 Cl] + HCl → [Ga with 2 Cl] + HF.", "r²SCAN+rVV10": -0.14, "HSE06-D3(BJ)": -0.26, "rev-vdW-DF2": -0.21, "RPBE": -0.07, "ωB97M-V": -0.16}, {"member": "3", "note": "[Ga with 2 Cl] + HCl → [Ga with 3 Cl] + HF.", "r²SCAN+rVV10": -0.01, "HSE06-D3(BJ)": -0.17, "rev-vdW-DF2": -0.1, "RPBE": 0.0, "ωB97M-V": -0.04}]}, {"quantity": "the energy for the atom to leave with its ligands, in eV", "methods_and_checks": ["A model of a step in thermal atomic layer etching. Materials and reagents are varied systematically, so this pair needn't be a known or workable etch. Each value is the energy of its equation's right side less the left, so a large positive one is a very unfavourable step. What isn't in square brackets is a gas. Each gas is the one written molecule, though some would condense or form dimers, as those of Al and Ga do strongly. Plane-wave PAW DFT, with no zero-point terms. Learned potentials proposed the structures, r²SCAN+rVV10 converged them, and any other method is a single point on those. RPBE has no dispersion term, so can put a state that dispersion binds, as it does a large adsorbed molecule, far too high. This sort missed our check against the temperatures at which chlorosilanes and TiCl₄ begin to etch fluoride powders, which tests only an order. Over 17 cases, the energy of an atom's whole removal from one flat face in r²SCAN+rVV10 put 28 of 38 like pairs (74%) in the measured order, where the mark was 75% and chance gives 50%. Those cases rest on seven slabs, and no other ligand or sort of surface was tested. With two or more ligands on the atom, one search alone can miss a far lower form. "], "members": [{"member": "1", "note": "[Ga with 1 Cl] → [vacancy] + GaF₂Cl.", "r²SCAN+rVV10": 2.89, "HSE06-D3(BJ)": 2.43, "rev-vdW-DF2": 2.09, "RPBE": 0.88, "ωB97M-V": 2.73}, {"member": "2", "note": "[Ga with 2 Cl] → [vacancy] + GaFCl₂.", "r²SCAN+rVV10": 2.65, "HSE06-D3(BJ)": 2.24, "rev-vdW-DF2": 1.94, "RPBE": 0.59, "ωB97M-V": 2.5}, {"member": "3", "note": "[Ga with 3 Cl] → [vacancy] + GaCl₃.", "r²SCAN+rVV10": 2.31, "HSE06-D3(BJ)": 1.98, "rev-vdW-DF2": 1.7, "RPBE": 0.26, "ωB97M-V": 2.18}], "agreement": {"margin": 0.03, "all methods but RPBE": {"on_each_member's_sign": {"agree": 3, "disagree": 0}, "on_each_pair's_order": {"agree": 3, "disagree": 0}}, "all methods": {"on_each_member's_sign": {"agree": 3, "disagree": 0}, "on_each_pair's_order": {"agree": 3, "disagree": 0}}, "HSE06-D3(BJ) against r²SCAN+rVV10": {"on_each_member's_sign": {"agree": 3, "disagree": 0}, "on_each_pair's_order": {"agree": 3, "disagree": 0}, "mean_difference": -0.4, "mean_absolute_difference_as_percent_of_the_mean_size": 15.3, "mean_absolute_difference_in_changes_between_members_as_percent_of_their_mean_size": 22.4}, "rev-vdW-DF2 against r²SCAN+rVV10": {"on_each_member's_sign": {"agree": 3, "disagree": 0}, "on_each_pair's_order": {"agree": 3, "disagree": 0}, "mean_difference": -0.707, "mean_absolute_difference_as_percent_of_the_mean_size": 27.0, "mean_absolute_difference_in_changes_between_members_as_percent_of_their_mean_size": 32.8}, "ωB97M-V against r²SCAN+rVV10": {"on_each_member's_sign": {"agree": 3, "disagree": 0}, "on_each_pair's_order": {"agree": 3, "disagree": 0}, "mean_difference": -0.147, "mean_absolute_difference_as_percent_of_the_mean_size": 5.6, "mean_absolute_difference_in_changes_between_members_as_percent_of_their_mean_size": 5.2}, "RPBE against r²SCAN+rVV10": {"on_each_member's_sign": {"agree": 3, "disagree": 0}, "on_each_pair's_order": {"agree": 3, "disagree": 0}, "mean_difference": -2.04, "mean_absolute_difference_as_percent_of_the_mean_size": 78.0, "mean_absolute_difference_in_changes_between_members_as_percent_of_their_mean_size": 8.6}}}, {"quantity": "the energy of the whole removal from this site, in eV", "methods_and_checks": ["A model of a step in thermal atomic layer etching. Materials and reagents are varied systematically, so this pair needn't be a known or workable etch. Each value is the energy of its equation's right side less the left, so a large positive one is a very unfavourable step. What isn't in square brackets is a gas. Each gas is the one written molecule, though some would condense or form dimers, as those of Al and Ga do strongly. Plane-wave PAW DFT, with no zero-point terms. Learned potentials proposed the structures, r²SCAN+rVV10 converged them, and any other method is a single point on those. RPBE has no dispersion term, so can put a state that dispersion binds, as it does a large adsorbed molecule, far too high. This sort missed our check against the temperatures at which chlorosilanes and TiCl₄ begin to etch fluoride powders, which tests only an order. Over 17 cases, the energy of an atom's whole removal from one flat face in r²SCAN+rVV10 put 28 of 38 like pairs (74%) in the measured order, where the mark was 75% and chance gives 50%. Those cases rest on seven slabs, and no other ligand or sort of surface was tested. With two or more ligands on the atom, one search alone can miss a far lower form. "], "members": [{"member": "1", "note": "[surface] + HCl → [vacancy] + GaF₂Cl + HF.", "r²SCAN+rVV10": 2.58, "HSE06-D3(BJ)": 2.01, "rev-vdW-DF2": 1.75, "RPBE": 0.55, "ωB97M-V": 2.37}, {"member": "2", "note": "[surface] + 2 HCl → [vacancy] + GaFCl₂ + 2 HF.", "r²SCAN+rVV10": 2.2, "HSE06-D3(BJ)": 1.57, "rev-vdW-DF2": 1.39, "RPBE": 0.19, "ωB97M-V": 1.98}, {"member": "3", "note": "[surface] + 3 HCl → [vacancy] + GaCl₃ + 3 HF.", "r²SCAN+rVV10": 1.86, "HSE06-D3(BJ)": 1.14, "rev-vdW-DF2": 1.05, "RPBE": -0.14, "ωB97M-V": 1.61}], "agreement": {"margin": 0.03, "all methods but RPBE": {"on_each_member's_sign": {"agree": 3, "disagree": 0}, "on_each_pair's_order": {"agree": 3, "disagree": 0}}, "all methods": {"on_each_member's_sign": {"agree": 2, "disagree": 1}, "on_each_pair's_order": {"agree": 3, "disagree": 0}}, "HSE06-D3(BJ) against r²SCAN+rVV10": {"on_each_member's_sign": {"agree": 3, "disagree": 0}, "on_each_pair's_order": {"agree": 3, "disagree": 0}, "mean_difference": -0.64, "mean_absolute_difference_as_percent_of_the_mean_size": 28.9, "mean_absolute_difference_in_changes_between_members_as_percent_of_their_mean_size": 20.8}, "rev-vdW-DF2 against r²SCAN+rVV10": {"on_each_member's_sign": {"agree": 3, "disagree": 0}, "on_each_pair's_order": {"agree": 3, "disagree": 0}, "mean_difference": -0.817, "mean_absolute_difference_as_percent_of_the_mean_size": 36.9, "mean_absolute_difference_in_changes_between_members_as_percent_of_their_mean_size": 2.8}, "ωB97M-V against r²SCAN+rVV10": {"on_each_member's_sign": {"agree": 3, "disagree": 0}, "on_each_pair's_order": {"agree": 3, "disagree": 0}, "mean_difference": -0.227, "mean_absolute_difference_as_percent_of_the_mean_size": 10.2, "mean_absolute_difference_in_changes_between_members_as_percent_of_their_mean_size": 5.6}, "RPBE against r²SCAN+rVV10": {"on_each_member's_sign": {"agree": 2, "disagree": 1}, "on_each_pair's_order": {"agree": 3, "disagree": 0}, "mean_difference": -2.01, "mean_absolute_difference_as_percent_of_the_mean_size": 91.0, "mean_absolute_difference_in_changes_between_members_as_percent_of_their_mean_size": 4.2}}}, {"quantity": "the energy of the whole removal from the bulk crystal, in eV", "methods_and_checks": ["A model of a step in thermal atomic layer etching. Materials and reagents are varied systematically, so this pair needn't be a known or workable etch. Each value is the energy of its equation's right side less the left, so a large positive one is a very unfavourable step. What isn't in square brackets is a gas. Each gas is the one written molecule, though some would condense or form dimers, as those of Al and Ga do strongly. Plane-wave PAW DFT, with no zero-point terms. Learned potentials proposed the structures, r²SCAN+rVV10 converged them, and any other method is a single point on those. RPBE has no dispersion term, so can put a state that dispersion binds, as it does a large adsorbed molecule, far too high. This sort missed our check against the temperatures at which chlorosilanes and TiCl₄ begin to etch fluoride powders, which tests only an order. Over 17 cases, the energy of an atom's whole removal from one flat face in r²SCAN+rVV10 put 28 of 38 like pairs (74%) in the measured order, where the mark was 75% and chance gives 50%. Those cases rest on seven slabs, and no other ligand or sort of surface was tested. With two or more ligands on the atom, one search alone can miss a far lower form. "], "members": [{"member": "1", "note": "[Ga's share of the crystal] + HCl → GaF₂Cl + HF.", "r²SCAN+rVV10": 2.51, "HSE06-D3(BJ)": 2.06, "rev-vdW-DF2": 1.81, "RPBE": 0.74, "ωB97M-V": 2.32}, {"member": "2", "note": "[Ga's share of the crystal] + 2 HCl → GaFCl₂ + 2 HF.", "r²SCAN+rVV10": 2.13, "HSE06-D3(BJ)": 1.61, "rev-vdW-DF2": 1.45, "RPBE": 0.38, "ωB97M-V": 1.93}, {"member": "3", "note": "[Ga's share of the crystal] + 3 HCl → GaCl₃ + 3 HF.", "r²SCAN+rVV10": 1.78, "HSE06-D3(BJ)": 1.19, "rev-vdW-DF2": 1.1, "RPBE": 0.06, "ωB97M-V": 1.57}], "agreement": {"margin": 0.03, "all methods but RPBE": {"on_each_member's_sign": {"agree": 3, "disagree": 0}, "on_each_pair's_order": {"agree": 3, "disagree": 0}}, "all methods": {"on_each_member's_sign": {"agree": 3, "disagree": 0}, "on_each_pair's_order": {"agree": 3, "disagree": 0}}, "HSE06-D3(BJ) against r²SCAN+rVV10": {"on_each_member's_sign": {"agree": 3, "disagree": 0}, "on_each_pair's_order": {"agree": 3, "disagree": 0}, "mean_difference": -0.52, "mean_absolute_difference_as_percent_of_the_mean_size": 24.3, "mean_absolute_difference_in_changes_between_members_as_percent_of_their_mean_size": 19.2}, "rev-vdW-DF2 against r²SCAN+rVV10": {"on_each_member's_sign": {"agree": 3, "disagree": 0}, "on_each_pair's_order": {"agree": 3, "disagree": 0}, "mean_difference": -0.687, "mean_absolute_difference_as_percent_of_the_mean_size": 32.1, "mean_absolute_difference_in_changes_between_members_as_percent_of_their_mean_size": 2.7}, "ωB97M-V against r²SCAN+rVV10": {"on_each_member's_sign": {"agree": 3, "disagree": 0}, "on_each_pair's_order": {"agree": 3, "disagree": 0}, "mean_difference": -0.2, "mean_absolute_difference_as_percent_of_the_mean_size": 9.3, "mean_absolute_difference_in_changes_between_members_as_percent_of_their_mean_size": 2.7}, "RPBE against r²SCAN+rVV10": {"on_each_member's_sign": {"agree": 3, "disagree": 0}, "on_each_pair's_order": {"agree": 3, "disagree": 0}, "mean_difference": -1.75, "mean_absolute_difference_as_percent_of_the_mean_size": 81.6, "mean_absolute_difference_in_changes_between_members_as_percent_of_their_mean_size": 6.8}}}, {"quantity": "the energy to take up the last ligand from another reagent, in eV", "methods_and_checks": ["A model of a step in thermal atomic layer etching. Materials and reagents are varied systematically, so this pair needn't be a known or workable etch. Each value is the energy of its equation's right side less the left, so a large positive one is a very unfavourable step. What isn't in square brackets is a gas. Each gas is the one written molecule, though some would condense or form dimers, as those of Al and Ga do strongly. Plane-wave PAW DFT, with no zero-point terms. Learned potentials proposed the structures, r²SCAN+rVV10 converged them, and any other method is a single point on those. RPBE has no dispersion term, so can put a state that dispersion binds, as it does a large adsorbed molecule, far too high. This sort missed our check against the temperatures at which chlorosilanes and TiCl₄ begin to etch fluoride powders, which tests only an order. Over 17 cases, the energy of an atom's whole removal from one flat face in r²SCAN+rVV10 put 28 of 38 like pairs (74%) in the measured order, where the mark was 75% and chance gives 50%. Those cases rest on seven slabs, and no other ligand or sort of surface was tested. With two or more ligands on the atom, one search alone can miss a far lower form. "], "members": [{"member": "1", "note": "[surface] + SiCl₄ → [Ga with 1 Cl] + SiFCl₃.", "r²SCAN+rVV10": -0.85, "HSE06-D3(BJ)": -0.85, "rev-vdW-DF2": -0.82, "ωB97M-V": -0.88}, {"member": "2", "note": "[Ga with 1 Cl] + SiCl₄ → [Ga with 2 Cl] + SiFCl₃.", "r²SCAN+rVV10": -0.68, "HSE06-D3(BJ)": -0.7, "rev-vdW-DF2": -0.69, "RPBE": -0.53, "ωB97M-V": -0.68}, {"member": "3", "note": "[Ga with 2 Cl] + SiCl₄ → [Ga with 3 Cl] + SiFCl₃.", "r²SCAN+rVV10": -0.56, "HSE06-D3(BJ)": -0.6, "rev-vdW-DF2": -0.58, "RPBE": -0.46, "ωB97M-V": -0.57}]}, {"quantity": "the energy of the whole removal from this site by that reagent, in eV", "methods_and_checks": ["A model of a step in thermal atomic layer etching. Materials and reagents are varied systematically, so this pair needn't be a known or workable etch. Each value is the energy of its equation's right side less the left, so a large positive one is a very unfavourable step. What isn't in square brackets is a gas. Each gas is the one written molecule, though some would condense or form dimers, as those of Al and Ga do strongly. Plane-wave PAW DFT, with no zero-point terms. Learned potentials proposed the structures, r²SCAN+rVV10 converged them, and any other method is a single point on those. RPBE has no dispersion term, so can put a state that dispersion binds, as it does a large adsorbed molecule, far too high. This sort missed our check against the temperatures at which chlorosilanes and TiCl₄ begin to etch fluoride powders, which tests only an order. Over 17 cases, the energy of an atom's whole removal from one flat face in r²SCAN+rVV10 put 28 of 38 like pairs (74%) in the measured order, where the mark was 75% and chance gives 50%. Those cases rest on seven slabs, and no other ligand or sort of surface was tested. With two or more ligands on the atom, one search alone can miss a far lower form. "], "members": [{"member": "1", "note": "[surface] + SiCl₄ → [vacancy] + GaF₂Cl + SiFCl₃.", "r²SCAN+rVV10": 2.04, "HSE06-D3(BJ)": 1.58, "rev-vdW-DF2": 1.28, "RPBE": 0.09, "ωB97M-V": 1.85}, {"member": "2", "note": "[surface] + 2 SiCl₄ → [vacancy] + GaFCl₂ + 2 SiFCl₃.", "r²SCAN+rVV10": 1.12, "HSE06-D3(BJ)": 0.7, "rev-vdW-DF2": 0.43, "RPBE": -0.73, "ωB97M-V": 0.94}, {"member": "3", "note": "[surface] + 3 SiCl₄ → [vacancy] + GaCl₃ + 3 SiFCl₃.", "r²SCAN+rVV10": 0.23, "HSE06-D3(BJ)": -0.16, "rev-vdW-DF2": -0.39, "RPBE": -1.52, "ωB97M-V": 0.05}], "agreement": {"margin": 0.03, "all methods but RPBE": {"on_each_member's_sign": {"agree": 2, "disagree": 1}, "on_each_pair's_order": {"agree": 3, "disagree": 0}}, "all methods": {"on_each_member's_sign": {"agree": 1, "disagree": 2}, "on_each_pair's_order": {"agree": 3, "disagree": 0}}, "HSE06-D3(BJ) against r²SCAN+rVV10": {"on_each_member's_sign": {"agree": 2, "disagree": 1}, "on_each_pair's_order": {"agree": 3, "disagree": 0}, "mean_difference": -0.423, "mean_absolute_difference_as_percent_of_the_mean_size": 37.5, "mean_absolute_difference_in_changes_between_members_as_percent_of_their_mean_size": 3.9}, "rev-vdW-DF2 against r²SCAN+rVV10": {"on_each_member's_sign": {"agree": 2, "disagree": 1}, "on_each_pair's_order": {"agree": 3, "disagree": 0}, "mean_difference": -0.69, "mean_absolute_difference_as_percent_of_the_mean_size": 61.1, "mean_absolute_difference_in_changes_between_members_as_percent_of_their_mean_size": 7.7}, "ωB97M-V against r²SCAN+rVV10": {"on_each_member's_sign": {"agree": 3, "disagree": 0}, "on_each_pair's_order": {"agree": 3, "disagree": 0}, "mean_difference": -0.183, "mean_absolute_difference_as_percent_of_the_mean_size": 16.2, "mean_absolute_difference_in_changes_between_members_as_percent_of_their_mean_size": 0.6}, "RPBE against r²SCAN+rVV10": {"on_each_member's_sign": {"agree": 1, "disagree": 2}, "on_each_pair's_order": {"agree": 3, "disagree": 0}, "mean_difference": -1.85, "mean_absolute_difference_as_percent_of_the_mean_size": 163.7, "mean_absolute_difference_in_changes_between_members_as_percent_of_their_mean_size": 11.0}}}]}